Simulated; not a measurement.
{"fragment": "Ta(HN(CH3)2)(N(CH3)2)(NH)", "formula": "TaC4H14N3", "face": "ε-TaN(10-11)", "about": "Part of a network of reactions for the thermal atomic layer deposition of TaN on itself. The slab was cut from the crystal at rev-vdW-DF2's lattice (a = 5.210, c = 2.913 Å), and is 9.2 Å thick, with its lowest 58% of atoms held and N outermost. In rev-vdW-DF2 it had the lowest surface energy of 12 endings with the film's own formula, of 4 low-index faces that aren't polar, each in its smallest cell. In rev-vdW-DF2's tests of this slab with Cl, CO and an adatom, a finer k-mesh than the energies' moved an energy of adsorption by up to 0.02 eV (0.7%), a wider cell (where the site was the same) by 0.006 eV (0.3%), and more held layers by 0.03 eV (1.1%), where the percentages are of those energies' mean size. Vibrations are taken on a rigid slab, so by the reduced mass the stretch of a bond to one of its N, other than H's, can be a quarter or more too low. The film is taken to be this form of the crystal, though it may grow in another, or be amorphous.", "method": "Plane-wave PAW DFT. rev-vdW-DF2 made the structures and vibrations, from starts that learned potentials proposed, and r²SCAN+rVV10, optB88-vdW and RPBE are single points on those structures. optB88-vdW is close kin to rev-vdW-DF2, so their agreement shows little, and RPBE has no dispersion, so it binds large fragments too weakly. A star marks what is adsorbed. Each fragment is alone in its cell on a clean face, where a film that grows is crowded and rough. Energies are electronic, with no zero-point energy unless they say so. The slab is Ta48N48, with its lowest 56 atoms held, in a cell of 1.12 nm² by 27.5 Å, with a dipole correction. Its k-mesh is 2×2 shifted for structures and 3×3 shifted for energies, which are extrapolated from a Gaussian smearing of 0.2 eV. Each energy had a search for lower electronic states. rev-vdW-DF2's also tested for a magnet, and the other methods have spin only where it found one. Free molecules and solids were relaxed in rev-vdW-DF2 too, in cells and meshes of their own, and each method has one cutoff for them and the slab. Atoms count as bonded within 1.22 times the sum of their covalent radii plus 0.1 Å, and hollows of different stacking aren't told apart. Wavenumbers are with the slab held still, so by the reduced mass the stretch of a bond to one of its atoms is too low, by up to about half where that atom is much the lighter.", "search": "The learned potential PET-MAD relaxed 112 starts, which were made by docking it at random sites. It then tried 96 changes to the lowest. Another learned potential relaxed 144 more starts. DFT relaxed 5 of the proposed structures.", "known_errors": ["Against 9 binding energies of H, O and small molecules on Ru, Rh and Ir, derived from measurements, the mean absolute error was 0.33 eV (29% of the mean size) in rev-vdW-DF2, 0.49 (43%) in r²SCAN+rVV10, 0.33 (29%) in optB88-vdW and 0.29 (25%) in RPBE. In rev-vdW-DF2, all of them were too strong. RPBE's error is mostly that of NH₃ and two alkanes, which it binds too weakly or not at all. In rev-vdW-DF2, 7 differences between them of over 0.2 eV (0.61 on average) were 25% off, and 100% had the right sign. So rev-vdW-DF2 missed our pass mark (0.2 eV and 25%, with differences under 50% off and 85% right in sign). Trends between faces are barely tested. No measured case had a halogen, a precursor or a large ligand, or was on Mo or a compound.", "In all 26 whole reactions that were checked against tabulated enthalpies (of metal halides, carbonyls and RuO₄), all four methods put the way from the gaseous precursor to the film too far uphill, by a mean 1.6 to 1.9 eV a molecule (47% to 57% of the mean size). Their spread doesn't show this error, and how it's shared among the steps is unknown.", "A random 75 early fragments were searched again, about three times as hard and from another seed. In rev-vdW-DF2 that found a state over 0.1 eV lower (3% of a mean formation energy) in 6 of them, by at most 0.8 eV. The larger ones among them had had about 50 to 65 starts on PET-MAD, where later ones have 112."], "first_starts_that_became_something_else_on_PET-MAD": {"Ta(HN(CH3)2)(NH)* + N(CH3)2*": 2, "Ta(N(CH3)2)(NH)* + HN(CH3)2*": 1}, "formation_energy_eV": {"reaction": "Ta(solid) + 4 CH4(g) + 3 NH3(g) → Ta(HN(CH3)2)(N(CH3)2)(NH)* + 5.5 H2(g)", "rev-vdW-DF2": -0.44, "r²SCAN+rVV10": -0.31, "optB88-vdW": -0.78, "RPBE": 2.5, "range": "3.28 eV, 326% of their mean size (0.47 eV without RPBE)", "signs": "differ, but only by RPBE's"}, "in_rev-vdW-DF2": {"bonded": "Ta to 1 N and 4 Ta; N to 1 Ta; N to 2 Ta", "bonds_to_the_slab_Å": {"Ta1–N(s)": [2.12], "Ta1–Ta(s)": [2.74, 2.98, 3.36, 3.39], "N16–Ta(s)": [2.22], "N21–Ta(s)": [2.15, 2.58]}, "own_bonds_Å": {"Ta1–N6": 2.24, "C2–N6": 1.49, "N6–C8": 1.49, "Ta1–N16": 2.16, "C12–N16": 1.48, "N16–C17": 1.48, "Ta1–N21": 2.0}, "bader_charge_e": -0.14, "bader_charges_e": {"Ta1": 1.54, "C2": 0.27, "N6": -1.07, "C8": 0.28, "C12": 0.3, "N16": -1.2, "C17": 0.27, "N21": -1.47}, "work_function_eV": {"clean": 4.28, "with_it": 2.81}, "d_band_centre_of_the_bonded_atoms_when_clean_eV": 0.9, "largest_move_of_a_slab_atom_Å": 0.16, "wavenumbers_cm-1": "69 74 91 107 108 121 131 140 164 169 189 198 216 222 247 253 282 287 399 438 444 461 489 524 621 745 877 888 997 1007 1016 1036 1063 1089 1090 1124 1195 1197 1222 1377 1380 1399 1408 1409 1413 1421 1424 1432 1435 1442 1447 1458 2847 2877 2917 2921 2928 2952 2989 2995 2996 3018 3022 3037 3043 3309", "poses_and_their_eV_above_it_on_the_structures_mesh": [["Ta to 1 N and 4 Ta; N to 1 Ta; N to 2 Ta", 0.0], ["Ta to 1 N and 4 Ta; N to 1 Ta (×2)", 0.26], ["Ta to 2 N and 4 Ta; N to 1 Ta; N to 2 Ta", 0.38]], "structure_Å": "Ta1 0.00 0.00 1.31; C2 1.95 1.98 2.83; H3 1.56 2.75 2.15; H4 2.97 2.26 3.15; H5 1.30 1.91 3.72; N6 1.97 0.66 2.14; H7 2.55 0.74 1.28; C8 2.60 -0.37 3.01; H9 3.59 -0.02 3.34; H10 1.96 -0.55 3.89; H11 2.72 -1.30 2.43; C12 -2.32 -1.84 2.20; H13 -2.97 -1.19 1.59; H14 -2.79 -2.84 2.20; H15 -2.30 -1.45 3.23; N16 -0.95 -1.91 1.65; C17 -0.14 -2.73 2.57; H18 -0.09 -2.27 3.58; H19 0.87 -2.87 2.18; H20 -0.60 -3.73 2.67; N21 -1.29 1.51 1.03; H22 -2.04 1.78 1.67; Ta(s) 0.82 0.28 -1.29; Ta(s) -2.63 0.29 -0.82; Ta(s) -0.51 -2.32 -0.49; Ta(s) -0.46 2.80 -0.48; N(s) 1.24 -1.28 0.14"}, "run_times": ["a search for a fragment's poses with the learned potential PET-MAD (118 atoms): 1,017 s on 16 vCPUs (AMD EPYC).", "relaxations with a learned potential, and not DFT (118 atoms): 35 s on one shared H100.", "rev-vdW-DF2 relaxation of a slab, 6 runs (96 to 118 atoms): 72 to 713 s each on 16 vCPUs (AMD EPYC).", "rev-vdW-DF2 single point on a slab, with a search for lower electronic states, 3 runs (96 to 118 atoms): 88 to 1,361 s each on 16 vCPUs (AMD EPYC, Intel Xeon).", "r²SCAN+rVV10 single point on a slab, with a search for lower electronic states, 2 runs (96 to 118 atoms): 280 to 904 s each on 16 vCPUs (AMD EPYC, Intel Xeon).", "optB88-vdW single point on a slab, with a search for lower electronic states, 2 runs (96 to 118 atoms): 127 to 215 s each on 16 vCPUs (Intel Xeon).", "RPBE single point on a slab, with a search for lower electronic states, 2 runs (96 to 118 atoms): 103 to 139 s each on 16 vCPUs (AMD EPYC, Intel Xeon).", "rev-vdW-DF2 force constants of an adsorbate by finite differences in the DFT code, 4 runs (118 atoms): 934 to 2,951 s each on 16 vCPUs (AMD EPYC, Intel Xeon)."]}